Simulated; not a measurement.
{"formula": "Li2CaHfCl8", "space_group": "P-1", "property": "band gap", "method": {"name": "HSE06, without phonons or spin–orbit coupling, but for the values that name the coupling", "program": "dft"}, "notes": ["HSE06's band edges were sought on its k-mesh, at points where the ground state's bands lie at or near their edges, and where its own levels pointed to a narrower gap. So a place that symmetry doesn't fix is usually taken from those bands, and is only rough.", "The change that spin–orbit coupling makes to the gap is from HSE06 made self-consistent with it.", "Coordinates of k are in the reciprocal axes of the conventional cell."], "values": {"band_gap_eV": 4.94, "gap_type": "indirect", "valence_top_at": "Γ", "conduction_bottom_at": "zone-boundary point k = (0, 0.5, 0)", "least_direct_gap_eV": 5.06, "least_direct_gap_at": "near k = (−0.07, 0.47, 0.03)", "band_gap_with_spin_orbit_eV": 4.92, "least_direct_gap_with_spin_orbit_eV": 5.04}, "structure": {"cell": {"a": 6.336, "b": 6.378, "c": 7.882, "alpha": 72.37, "beta": 88.96, "gamma": 78.58}, "sites": [["Li", "2i", 0.4595, 0.3512, 0.1857], ["Ca", "1a", 0, 0, 0], ["Hf", "1b", 0, 0, 0.5], ["Cl", "2i", 0.1226, 0.2231, 0.6676], ["Cl", "2i", 0.1007, 0.2524, 0.2129], ["Cl", "2i", 0.356, 0.7625, 0.5347], ["Cl", "2i", 0.3924, 0.7402, 0.0609]], "relaxed_in": "r²SCAN+rVV10", "starting_structure": "a calculated one from the Alexandria database"}, "ground_state": {"method": "r²SCAN+rVV10", "program": "dft", "energy_above_hull_meV_per_atom": 50, "band_gap_eV": 4.01, "band_gap_with_spin_orbit_eV": 3.97, "magnetic_order": "none"}, "notes_on_the_results": {"on_the_method": {"known_error": "In our tests on ten ionic halides to which it gave 4 to 6 eV, HSE06 was 1.1 to 2.6 eV narrower than the measured band gap."}}, "run_times": {"this_property": ["HSE06 single point with band energies, 2 runs (12 atoms, 18 k-points): 7 s (bands at 2 k-points) and 21 s (bands at 8 k-points) on 16 vCPUs.", "HSE06+SOC single point with band energies (12 atoms, 18 k-points, bands at 2 k-points): 1.8 min on 16 vCPUs (Intel Xeon).", "Together these used 36 vCPU-minutes."]}}